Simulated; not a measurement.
{"formula": "AgTaF6", "space_group": "P4_2/mcm", "property": "Raman spectrum", "method": {"name": "harmonic modes at Γ, from force constants, Born charges and Raman tensors by perturbation theory in r²SCAN, with Placzek's formula for a powder's areas at 532 nm and 300 K, off resonance", "program": "The DFT code, with our own scripts for the modes, their symmetries and their areas", "known_error": "In our tests on 40 insulators, half of 110 measured Raman lines were met within 1.4%, and nine in ten within 7%; none of those crystals had an imaginary mode at Γ."}, "notes": ["Strongest means of largest area. Widths aren't calculated, and a narrow line may stand taller.", "Only a few kinds of bond are examined in naming a mode's motion, so it may also stretch others.", "The values leave out spin–orbit coupling.", "The remaining notes are on the crystal's structure and ground state.", "r²SCAN puts Cu's and Ag's filled d levels too high, so such a compound's gap is typically 1 to 2 eV too narrow, and can close.", "With spin–orbit coupling a gap in r²SCAN is usually too narrow, so it needn't be nearer the real one than the gap without."], "caution": "Some of these results are doubtful; see the notes after them.", "structure": {"cell": {"a": 5.009, "c": 9.374}, "sites": [["Ag", "2b", 0, 0, 0.25], ["Ta", "2c", 0.5, 0.5, 0], ["F", "4i", 0.2303, 0.2303, 0], ["F", "8o", 0.308, 0.308, 0.3574]], "relaxed_in": "r²SCAN", "starting_structure": "a measured one from the Crystallography Open Database"}, "values": {"lines_allowed_by_symmetry": 14, "strongest_line_cm-1": null, "strongest_line_percent_of_area": null, "strongest_line_efficiency_1e-9_per_cm_per_sr": null, "total_efficiency_1e-9_per_cm_per_sr": null, "lines": [{"frequency_cm-1": 52, "symmetry": "Eg", "area_percent_of_strongest": null, "kinetic_energy_and_motion": "F 97%; turns TaF₆ groups"}, {"frequency_cm-1": 63, "symmetry": "B1g", "area_percent_of_strongest": null, "kinetic_energy_and_motion": "F 100%; turns TaF₆ groups"}, {"frequency_cm-1": 78, "symmetry": "B2g", "area_percent_of_strongest": null, "kinetic_energy_and_motion": "Ag 100%"}, {"frequency_cm-1": 79, "symmetry": "Eg", "area_percent_of_strongest": null, "kinetic_energy_and_motion": "Ag 88%"}, {"frequency_cm-1": 140, "symmetry": "Eg", "area_percent_of_strongest": null, "kinetic_energy_and_motion": "F 91%; turns TaF₆ groups"}, {"frequency_cm-1": 256, "symmetry": "Eg", "area_percent_of_strongest": null, "kinetic_energy_and_motion": "F 100%; bends TaF₆ groups"}, {"frequency_cm-1": 262, "symmetry": "B2g", "area_percent_of_strongest": null, "kinetic_energy_and_motion": "F 100%; bends TaF₆ groups"}, {"frequency_cm-1": 283, "symmetry": "B1g", "area_percent_of_strongest": null, "kinetic_energy_and_motion": "F 100%; bends TaF₆ groups"}, {"frequency_cm-1": 302, "symmetry": "A1g", "area_percent_of_strongest": null, "kinetic_energy_and_motion": "F 100%; bends TaF₆ groups"}, {"frequency_cm-1": 568, "symmetry": "B2g", "area_percent_of_strongest": null, "kinetic_energy_and_motion": "F 100%; stretches Ta–F antisymmetrically"}, {"frequency_cm-1": 568, "symmetry": "A1g", "area_percent_of_strongest": null, "kinetic_energy_and_motion": "F 100%; stretches Ta–F antisymmetrically"}, {"frequency_cm-1": 579, "symmetry": "Eg", "area_percent_of_strongest": null, "kinetic_energy_and_motion": "F 100%; stretches Ta–F antisymmetrically"}, {"frequency_cm-1": 687, "symmetry": "B2g", "area_percent_of_strongest": null, "kinetic_energy_and_motion": "F 100%; stretches Ta–F symmetrically"}, {"frequency_cm-1": 691, "symmetry": "A1g", "area_percent_of_strongest": null, "kinetic_energy_and_motion": "F 100%; stretches Ta–F symmetrically"}], "optical_modes_by_where_symmetry_allows_them": {"Raman": "3A1g + 2B1g + 4B2g + 5Eg", "infrared": "4A2u + 7Eu", "neither Raman nor infrared": "A1u + 2A2g + 4B1u + B2u"}, "mean_electronic_permittivity": 2.47}, "ground_state": {"method": "r²SCAN", "program": "dft", "energy_above_hull_meV_per_atom": 0, "magnetic_order": "none"}, "notes_on_the_results": {"notes": ["By the unsettled areas, the line of largest area, at 691 cm⁻¹ and of symmetry A1g, has an efficiency of 142 × 10⁻⁹ per cm and steradian, and 52% of the area of all the lines. Together, they have 274 × 10⁻⁹ per cm and steradian.", "No strongest line or area counts as a value, since the structure is unstable as calculated.", "In the vibration at 691 cm⁻¹, with the largest move of an atom taken as 0.1 Å, the first-order changes of length include +0.09 to +0.10 Å for Ta–F (1.91 Å long).", "For the three strongest lines by the unsettled areas, the sites with at least 15% of the kinetic energy are: F2 (72%) and F1 (28%) in the A1g line at 691 cm⁻¹; F2 (51%) and F1 (49%) in the Eg line at 256 cm⁻¹; F2 (60%) and F1 (38%) in the Eg line at 52 cm⁻¹. An element's sites are numbered in the structure's order.", "An imaginary frequency means that in r²SCAN the crystal would distort along that vibration. Moving the atoms along the vibration at 32i cm⁻¹ would lower the space group to P4_2/m.", "An imaginary mode, A2g at 32i cm⁻¹, isn't Raman-active, and so isn't among the lines.", "Its harmonic spectrum, by frozen waves, has a mode of 41i cm⁻¹ at M, so the crystal may distort at 0 K, and all of this is for the undistorted structure."]}, "run_times": {"this_property": ["r²SCAN DFPT Γ-point phonons, permittivity and Born charges with their ground state (16 atoms, 75 k-points, further k-points of its own for the field's response): 3.2 min on 4 vCPUs (Intel Xeon Platinum 8259CL).", "r²SCAN DFPT Raman tensors and χ⁽²⁾ with their ground state (16 atoms, 18 k-points, 48-point k-mesh for the density and further k-points of its own for the field's response): 42 s on 16 vCPUs (AMD EPYC).", "Together these used 24 vCPU-minutes."]}}